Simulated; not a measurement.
{"formula": "CaLaInAl", "space_group": "F-43m", "property": "orbital make-up of the electronic states", "method": {"name": "r²SCAN, with Löwdin's projections of the states", "program": "our DFT code", "known_error": "In our tests on 61 crystals, our DFT code and VASP agreed within 0.05 eV on a centre and 1 point on a share nine times in ten, but another choice of orbitals often changes a share by 10 to 60% of itself, and typically moves a centre by 0.1 eV, or by 0.3 for an early metal's d and 0.7 for a metal's p."}, "notes": ["Our DFT code projects the states on free atoms' orbitals, made orthogonal by Löwdin's method, and our own script averages over energy, so counts and shares are approximate.", "A shell's centre is the mean energy of the middle 80% of its filled states, over all its element's atoms, and its marks are the means around their 10% and 90% points. Its count includes its share of the bonds, so a formally empty shell has one too.", "Energies are from the Fermi level, and states are counted down to −12 eV, or −17 for La 5d, In 5s, In 5p and Al 3p. A shell may have gaps between its marks, so its centre is a mean and needn't be a level. Weight in a distant band can pull a mark far out, and the centre too.", "Densities of states are of both spins, and are converged to about 5%, except beside narrow peaks and in dips. Those at the Fermi level are averaged over about 0.1 eV, so beside a steep edge they take in its tail.", "The rest of the states lies in shells that aren't named, such as most elements' outer s, or in no orbital, as between the atoms. Most metals' empty p shells aren't projected on, so their neighbours' counts and shares take in part of that weight.", "The empty d shell of Ca is projected on for the shares, and not for the counts.", "The d shells of Ca and La are wide enough to take in part of the neighbours' states, so their weight in the filled states and at the Fermi level can be too high.", "The f shell of La is empty in the free atom, so its count is mixed in from other states, and its weight in the filled states and at the Fermi level depends much on the projection.", "These states are calculated without spin–orbit coupling, which would split In 5p."], "structure": {"cell": {"a": 7.681}, "sites": [["Ca", "4a", 0, 0, 0], ["La", "4b", 0.5, 0.5, 0.5], ["In", "4c", 0.25, 0.25, 0.25], ["Al", "4d", 0.75, 0.75, 0.75]], "relaxed_in": "r²SCAN", "starting_structure": "a calculated one from the Alexandria database"}, "values": {"filled_shells": {"La 5d": {"electrons_per_atom": 2.4, "centre_eV": -2.08, "lower_mark_eV": -5.1, "upper_mark_eV": -0.4}, "La 4f": {"electrons_per_atom": 0.2, "centre_eV": -0.84, "lower_mark_eV": -2.8, "upper_mark_eV": -0.1}, "In 5s": {"electrons_per_atom": 1.3, "centre_eV": -5.49, "lower_mark_eV": -6.4, "upper_mark_eV": -3.3}, "In 5p": {"electrons_per_atom": 2.3, "centre_eV": -1.63, "lower_mark_eV": -4.0, "upper_mark_eV": -0.4}, "Al 3p": {"electrons_per_atom": 2.3, "centre_eV": -1.5, "lower_mark_eV": -3.8, "upper_mark_eV": -0.3}}, "states_at_the_fermi_level_per_eV_per_atom": 0.6, "mean_states_per_eV_per_atom_in_ranges_from_the_fermi_level": {"−1.5 to 0 eV": 0.62, "−0.3 to 0 eV": 0.69, "0 to 0.3 eV": 0.6, "0 to 1.5 eV": 0.91}, "shares_at_the_fermi_level_percent": {"La 5d": 29, "Al 3p": 21, "Ca 3d": 18, "In 5p": 17, "La 4f": 6, "In 5s": 2, "the rest": 6}, "states_at_the_fermi_level_per_eV_per_atom_of_its_element": {"Ca 3d": 0.44, "La 5d": 0.7, "La 4f": 0.14, "In 5s": 0.045, "In 5p": 0.41, "Al 3p": 0.5}}, "ground_state": {"method": "r²SCAN", "program": "our DFT code", "energy_above_hull_meV_per_atom": 114, "magnetic_order": "none"}, "notes_on_the_results": {"notes": ["Within 1.5 eV of the Fermi level the density of states, per eV and atom and averaged over about 0.1 eV, is highest (1.90) at +1.35 eV. Within 1.5 eV of the Fermi level it is lowest (0.41) at −0.45 eV."]}, "run_times": {"this_property": ["Our DFT code, r²SCAN single point with density of states, 2 runs (4 atoms, 8×8×8 k-mesh, 15×15×15 k-mesh for the density of states): 15 s each on 4 vCPUs (AMD EPYC).", "Of these, the runs added for the analysis of the shells (methods run: r²SCAN) used 60 vCPU-seconds.", "Of these, the runs added for the analysis of the Fermi level (methods run: r²SCAN) used 60 vCPU-seconds.", "A calculation may also rest on runs that weren't added for it."]}}